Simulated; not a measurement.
{"fragment": "CHCC", "formula": "C3H", "face": "CoSi₂(110)", "about": "Part of a network of reactions for the thermal atomic layer deposition of CoSi2 on itself. The slab was cut from the crystal at rev-vdW-DF2's lattice (a = 5.349 Å), and is 7.6 Å thick, with its lowest 60% of atoms held and Co and Si outermost. In rev-vdW-DF2 its surface energy is 16% above that of the lowest face that was tried, (111), at chemical potentials midway between those of the film's equilibria with its two neighbouring solids. In rev-vdW-DF2's tests of this slab with Cl, CO and an adatom, a finer k-mesh than the energies' moved an energy of adsorption by up to 0.03 eV (1.8%), a wider cell (where the site was the same) by 0.02 eV (1.3%), and more held layers by 0.03 eV (1.8%), where the percentages are of those energies' mean size.", "method": "Plane-wave PAW DFT. rev-vdW-DF2 made the structures and vibrations, from starts that learned potentials proposed, and r²SCAN+rVV10, optB88-vdW and RPBE are single points on those structures. optB88-vdW is close kin to rev-vdW-DF2, so their agreement shows little, and RPBE has no dispersion, so it binds large fragments too weakly. A star marks what is adsorbed. Each fragment is alone in its cell on a clean face, where a film that grows is crowded and rough. Energies are electronic, with no zero-point energy unless they say so. The slab is Co30Si60, with its lowest 54 atoms held, in a cell of 1.21 nm² by 22.5 Å, with a dipole correction. Its k-mesh is 2×2 shifted for structures and 3×3 shifted for energies, which are extrapolated from a Gaussian smearing of 0.2 eV. Each energy had a search for lower electronic states. rev-vdW-DF2's also tested for a magnet, and the other methods have spin only where it found one. Free molecules and solids were relaxed in rev-vdW-DF2 too, in cells and meshes of their own, and each method has one cutoff for them and the slab. Atoms count as bonded within 1.22 times the sum of their covalent radii plus 0.1 Å, and hollows of different stacking aren't told apart. Wavenumbers are with the slab held still, so by the reduced mass the stretch of a bond to one of its atoms is too low, by up to about half where that atom is much the lighter.", "search": "The learned potential PET-MAD relaxed 112 starts, which were made by docking it at random sites. It then tried 64 changes to the lowest. Another learned potential relaxed 144 more starts. DFT relaxed 5 of the proposed structures.", "known_errors": ["Against 9 binding energies of H, O and small molecules on Ru, Rh and Ir, derived from measurements, the mean absolute error was 0.33 eV (29% of the mean size) in rev-vdW-DF2, 0.49 (43%) in r²SCAN+rVV10, 0.33 (29%) in optB88-vdW and 0.29 (25%) in RPBE. In rev-vdW-DF2, all of them were too strong. RPBE's error is mostly that of NH₃ and two alkanes, which it binds too weakly or not at all. In rev-vdW-DF2, 7 differences between them of over 0.2 eV (0.61 on average) were 25% off, and 100% had the right sign. So rev-vdW-DF2 missed our pass mark (0.2 eV and 25%, with differences under 50% off and 85% right in sign). Trends between faces are barely tested. No measured case had a halogen, a precursor or a large ligand, or was on Mo or a compound.", "A random 75 early fragments were searched again, about three times as hard and from another seed. In rev-vdW-DF2 that found a state over 0.1 eV lower (3% of a mean formation energy) in 6 of them, by at most 0.8 eV. The larger ones among them had had about 50 to 65 starts on PET-MAD, where later ones have 112."], "first_starts_that_became_something_else_on_PET-MAD": {"cyclo[CCCH]*": 2}, "formation_energy_eV": {"reaction": "3 CH4(g) → CHCC* + 5.5 H2(g)", "rev-vdW-DF2": 4.37, "r²SCAN+rVV10": 4.65, "optB88-vdW": 4.38, "RPBE": 5.31, "range": "0.94 eV, 20% of their mean size (0.28 eV without RPBE)", "signs": "agree"}, "in_rev-vdW-DF2": {"bonded": "C to 1 Co and 1 Si (×2)", "bonds_to_the_slab_Å": {"C1–Si(s)": [1.89], "C1–Co(s)": [1.97], "C3–Si(s)": [1.92], "C3–Co(s)": [2.11]}, "own_bonds_Å": {"C1–C2": 1.28, "C2–C3": 1.37, "C3–H4": 1.1}, "bader_charge_e": -1.64, "bader_charges_e": {"C1": -0.72, "C2": -0.33, "C3": -0.67, "H4": 0.08}, "work_function_eV": {"clean": 5.09, "with_it": 4.99}, "d_band_centre_of_the_bonded_atoms_when_clean_eV": -1.17, "largest_move_of_a_slab_atom_Å": 0.2, "wavenumbers_cm-1": "248 255 293 359 434 507 552 699 1060 1146 1801 3015", "poses_and_their_eV_above_it_on_the_structures_mesh": [["C to 1 Co and 1 Si (×2)", 0.0], ["C to 1 Co and 1 Si (×2)", 0.03], ["C to 1 Co and 1 Si (×2)", 0.08], ["C to 1 Co and 1 Si (×2); C to 2 Si", 0.22]], "structure_Å": "C1 0.00 0.00 1.11; C2 -0.89 -0.85 1.46; C3 -1.83 -1.85 1.47; H4 -2.22 -2.24 2.41; Co(s) 1.69 0.05 0.09; Si(s) -0.21 1.54 0.03; Co(s) -3.40 -1.54 0.10; Si(s) -1.57 -3.07 0.01"}, "run_times": ["a search for a fragment's poses with the learned potential PET-MAD (94 atoms): 471 s on 16 vCPUs (AMD EPYC).", "relaxations with a learned potential, and not DFT (94 atoms): 18 s on one shared H100.", "rev-vdW-DF2 relaxation of a slab, 6 runs (90 to 94 atoms): 25 to 507 s each on 16 vCPUs (AMD EPYC, Intel Xeon).", "rev-vdW-DF2 single point on a slab, with a search for lower electronic states, 3 runs (90 to 94 atoms): 28 to 405 s each on 16 vCPUs (AMD EPYC, Intel Xeon).", "r²SCAN+rVV10 single point on a slab, with a search for lower electronic states, 2 runs (90 to 94 atoms): 118 to 234 s each on 16 vCPUs (AMD EPYC, Intel Xeon).", "optB88-vdW single point on a slab, with a search for lower electronic states, 2 runs (90 to 94 atoms): 46 to 49 s each on 16 vCPUs (AMD EPYC, Intel Xeon).", "RPBE single point on a slab, with a search for lower electronic states, 2 runs (90 to 94 atoms): 50 to 67 s each on 16 vCPUs (Intel Xeon).", "rev-vdW-DF2 force constants of an adsorbate by finite differences in the DFT code (94 atoms): 304 s on 16 vCPUs (AMD EPYC)."]}